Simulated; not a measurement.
{"formula": "BaAg2SnGe", "space_group": "P4/nmm", "property": "Mössbauer parameters", "of": {"nucleus": "119Sn"}, "method": {"name": "r²SCAN", "program": "dft", "known_error": "In our tests its isomer shifts missed 27 measured ones by 0.12 mm/s on average, and its splittings were typically a quarter off, and too large for tin(II)."}, "notes": ["The parameters are for atoms at rest. Velocities are for the γ ray of 23.87 keV. The splitting has the sign of eQVzz, for the excited level's tabulated quadrupole moment Q of −132 mb (Stone, IAEA, INDC(NDS)-0833, 2021).", "The isomer shift is against CaSnO₃ or SnO₂, from the density at the nucleus by a straight line that is fitted to the measured shifts of 27 sites. How well it ranks similar crystals hasn't been tested.", "Spin–orbit coupling is left out, which can move the gradients at and beside Sn. In our tests it moved some heavy elements' by next to nothing, and Bi's in Bi₂Se₃ by over half."], "values": {"sites": {"Sn": {"isomer_shift_mm_per_s": 2.26, "quadrupole_splitting_mm_per_s": 1.33, "Vzz_1e21_V_per_m2": -16.1, "asymmetry": 0, "Vzz_axis": "along c"}}}, "structure": {"origin_choice": 2, "cell": {"a": 4.661, "c": 11.411}, "sites": [["Ba", "2c", 0.25, 0.25, 0.2334], ["Ag", "2a", 0.75, 0.25, 0], ["Ag", "2c", 0.25, 0.25, 0.6491], ["Sn", "2b", 0.75, 0.25, 0.5], ["Ge", "2c", 0.25, 0.25, 0.8805]], "relaxed_in": "r²SCAN", "starting_structure": "a calculated one from the Open Quantum Materials Database"}, "ground_state": {"method": "r²SCAN", "program": "dft", "energy_above_hull_meV_per_atom": 51, "magnetic_order": "none"}, "notes_on_the_results": {"notes": ["By Löwdin's projections, Sn's valence shell holds 1.55 s and 2.82 p electrons, of which the p orbital along the axis of Vzz holds 1.11 electrons, and the two across it 0.85 each on average. These counts move charge from anions to cations, so they compare only between sites with like neighbours, and to about 0.03 electron. In our tests such counts followed large changes of a gradient, but not always those of about 10%. In a few test crystals an s electron was worth about +3.6 mm/s of shift, and a p electron −0.4."]}, "run_times": {"this_property": ["r²SCAN single point with electric field gradients, 2 runs (10 atoms): 11 s (1,620 k-points) and 14 s (768 k-points) on 16 vCPUs.", "r²SCAN single point (10 atoms, 384 k-points): 77 s on 4 vCPUs (Intel Xeon).", "Together these used 12 vCPU-minutes."]}}